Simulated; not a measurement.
{"formula": "Mn2NiAl", "space_group": "F-43m", "property": "optical response and colour of a metal", "method": {"name": "r²SCAN", "program": "dft", "known_error": "In our tests on 21 metals, its reflectance near 633 nm missed the measured one by 4 percentage points in the median, but by 19 to 28 in copper, TiN and AuAl₂, and in an earlier test by 38 in VN."}, "notes": ["The spectrum is that of independent particles, without local fields or spin–orbit coupling. The free electrons' damping isn't calculated, but taken as 0.1 eV. The transitions between bands are smeared by 0.1 eV, and their lifetimes, which would smooth peaks and dips, are left out.", "A reflectance is a flat surface's at normal incidence, and the colour is that of its mirror reflection in daylight. They and ε are means over polarisations. The film is free-standing and has that mean ε, and the sunlight is AM1.5G. The sphere is far smaller than the wavelength, and a value for a range is a mean over photon energy. The dip is the lowest clear local minimum from 390 to 750 nm, and its place is only rough.", "These are the figures of the magnetic order that is given, and can change much with that order. The plasma energy and colour can be far off if the moments are false.", "The lowest plasmon is taken as the first energy at which ε₁ rises through zero with an ε₂ under 2, or under 5 if that zero is sharp. The strongest peak of energy loss can lie far higher. Over 8 eV ε₁ often grazes zero, so the plasmon can be many eV wide, and another zero could have counted. Its energy hasn't been tested against measurement.", "The remaining notes are on the crystal's structure and ground state.", "r²SCAN can give a metal moments that are too large, or that the real one lacks, and can choose the wrong order.", "r²SCAN's large moments on Mn made several metals' volumes over 5% too large in our tests."], "caution": "The crystal's structure or ground state is in some doubt; see the notes after the results.", "values": {"unscreened_plasma_energy_of_free_electrons_eV": 3.89, "lowest_plasmon_eV": 16.0, "interband_onset_eV": null, "reflectance_percent": {"450 nm": 46, "550 nm": 44, "633 nm": 44, "650 nm": 44}, "permittivity_at_633_nm": {"ε1": 5.3, "ε2": 14}, "dip_in_reflectance": {"wavelength_nm": 520, "reflectance_percent": 43}, "interband_ε2": {"0.5 eV": 24, "0.75 eV": 26, "1 eV": 30, "1.25 eV": 23, "1.5 eV": 19, "2 eV": 14, "3 eV": 18, "5 eV": 7.9}, "colour_CIELAB": {"L*": 72, "a*": 1, "b*": -3, "C*": 3}, "sunlight_absorbed_by_an_opaque_piece_percent": 49, "daylight_through_a_10_nm_film_percent": 29, "absorption_of_a_small_sphere_in_water_um2_per_um3": {"400 to 700 nm": 12, "700 to 1350 nm": 6.6}, "mean_interband_ε2_from_800_to_2500_nm": 25}, "structure": {"cell": {"a": 5.904}, "sites": [["Mn", "4a", 0, 0, 0], ["Mn", "4c", 0.25, 0.25, 0.25], ["Ni", "4b", 0.5, 0.5, 0.5], ["Al", "4d", 0.75, 0.75, 0.75]], "relaxed_in": "r²SCAN", "starting_structure": "a calculated one from the Open Quantum Materials Database"}, "ground_state": {"method": "r²SCAN", "program": "dft", "energy_above_hull_meV_per_atom": 32, "magnetic_order": "ferrimagnetic"}, "notes_on_the_results": {"notes": ["The mean ε₁ first rises through zero at 0.78 eV, but with an ε₂ of 30 that is too damped to count as a plasmon. The lowest zero that is sharp, or has little loss, is the plasmon at 16.00 eV.", "Up to 8 eV, the mean ε₂ of the transitions between bands has local peaks of 18 at 3.0 eV and 10 at 5.4 eV. It is already over 1 at 0.3 eV, the lowest energy that is looked at, so no onset is given. A clear window, in which it stays under 1 just above the plasmon, is looked for only where the plasmon lies under 5 eV.", "Between 0.5 and 5 eV, a small sphere of it in water absorbs with its most prominent peak at 4.54 eV, where its cross-section for each volume is 66 μm² per μm³ and ε is −1.5 + 6.8i. The sphere's plasmon needs ε₁ near −3.5 and a small ε₂.", "The remaining notes are on the crystal's structure and ground state.", "Another structure of this formula, one from our own calculations in space group P4/nmm, lies 32 meV per atom below the crystal."]}, "run_times": {"this_property": ["r²SCAN single point with independent-particle optics (4 atoms, 16×16×16 k-mesh, 58 bands, k·p interpolation between the k-points, spin-polarised): 99 s on 4 vCPUs (Intel Xeon)."]}}